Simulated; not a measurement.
{"formula": "Cu3V4O12", "space_group": "Im-3", "property": "plasma frequency and Fermi velocity", "method": {"name": "r²SCAN+U (U = 3 eV on Cu and 1 eV on V)", "program": "The DFT code and BoltzTraP2 26.3.1", "known_error": "In our tests on 28 metals, its plasma frequencies missed the measured ones by 13% in the median and were mostly too high, most of all in the magnets Fe and FeSn, at 1.7 and 2.6 times the measured."}, "notes": ["BoltzTraP2 interpolated the bands from 76 irreducible k-points. The sums over the Fermi surface are at 300 K, without spin–orbit coupling. The plasma frequency is Drude's, unscreened. All electrons are taken to have one mean free path λ, which isn't calculated. Correlations that make electrons heavier are left out.", "These figures depend on the U, and this method can leave a real Mott insulator metallic.", "These are the figures of the magnetic order that is given, and can change much with that order.", "The remaining notes are on the crystal's structure and ground state.", "r²SCAN+U can choose the wrong magnetic order, or give one to a crystal that really has none."], "caution": "The crystal's structure or ground state is in some doubt; see the notes after the results.", "values": {"plasma_frequency_eV": 1.96, "rms_fermi_velocity_1e5_m_per_s": 2.58, "resistivity_times_mean_free_path_1e-16_ohm_m2": 35.1, "spin_polarisation_of_current_percent": -100}, "structure": {"cell": {"a": 7.189}, "sites": [["Cu", "6b", 0, 0.5, 0.5], ["V", "8c", 0.25, 0.25, 0.25], ["O", "24g", 0, 0.189, 0.3046]], "relaxed_in": "r²SCAN+U (U = 3 eV on Cu and 1 eV on V)", "starting_structure": "a calculated one from the Materials Project"}, "ground_state": {"method": "r²SCAN+U", "program": "dft", "energy_above_hull_meV_per_atom": 67, "magnetic_order": "ferrimagnetic"}, "notes_on_the_results": {"notes": ["The mean plasma frequency is 0.00 eV for the majority spin and 1.96 eV for the minority spin, which add in squares. In these sums the two spins have 0.00 and 0.22 states per eV and atom. With one relaxation time, the current's spin polarisation is 100%, in favour of the minority spin.", "The remaining notes are on the crystal's structure and ground state.", "The crystal comes out as a metal with its U, which suits insulators: a U favours moments, and an order of charges or orbitals that would open a gap can be missed."]}, "run_times": {"this_property": ["r²SCAN+U single point with band energies, 3 runs (19 atoms, 8×8×8 k-mesh, spin-polarised): from 14 s (bands at 35 k-points) to 44 s (bands at 320 k-points) on 16 vCPUs (AMD EPYC), summing to 77 s.", "BoltzTraP2, band interpolation and Boltzmann transport, 2 runs (19 atoms, 6 bands): 5 s (35 irreducible k-points) and 5 s (76 irreducible k-points) on 4 vCPUs (AMD EPYC).", "Together these used 21 vCPU-minutes."]}}